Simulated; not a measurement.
{"formula": "CoPd5P", "space_group": "P4/mmm", "property": "electric field gradients and quadrupole couplings", "method": {"name": "r²SCAN", "program": "dft", "known_error": "In our tests on 74 crystals, none a known magnet or with a U, 83 quadrupole couplings lay typically 10% from the measured ones, but small ones can be far off, and in four salts with nearly degenerate d orbitals Fe's Mössbauer splittings were mostly 1.6 to 3 times too large."}, "notes": ["The gradients are for atoms at rest. Vzz is the tensor's principal value of largest size. A coupling is the size of eQVzz/h, for the isotope's tabulated quadrupole moment Q (Stone, IAEA, INDC(NDS)-0833, 2021). A site's number counts its element's sites in the structure's order.", "The gradients are those of the magnetic state, whose order, uneven filling of the orbitals or slight distortion can give a site a gradient or an asymmetry that the structure's symmetry forbids. Where it makes a site's atoms differ, the largest is given. An NQR line leaves out the hyperfine field of that order, which would split it.", "The remaining notes are on the crystal's structure and ground state.", "r²SCAN puts the magnetic metals Cr, Fe and Co too low in energy beside many of their compounds, so one that has been made can seem unstable, most of all where that element is among its competing phases.", "r²SCAN can give a metal moments that are too large, or that the real one lacks, and can choose the wrong order."], "caution": "Some of these results are doubtful; see the notes after them.", "values": {"sites": {"Co": {"Vzz_1e21_V_per_m2": -2.02, "asymmetry": 0.0, "Vzz_axis": "along c", "isotope": "59Co", "quadrupole_coupling_size_MHz": 20.5, "highest_NQR_line_MHz": 4.4}, "Pd1": {"Vzz_1e21_V_per_m2": null}, "Pd2": {"Vzz_1e21_V_per_m2": null}, "P": {"Vzz_1e21_V_per_m2": 0.55, "asymmetry": 0.0}}}, "structure": {"cell": {"a": 3.883, "c": 6.789}, "sites": [["Co", "1a", 0, 0, 0], ["Pd", "1c", 0.5, 0.5, 0], ["Pd", "4i", 0, 0.5, 0.2905], ["P", "1d", 0.5, 0.5, 0.5]], "relaxed_in": "r²SCAN", "starting_structure": "a calculated one from the Alexandria database"}, "ground_state": {"method": "r²SCAN", "program": "dft", "energy_above_hull_meV_per_atom": 16, "magnetic_order": "ferromagnetic", "kind_of_order_is_decided_in_this_method": false}, "notes_on_the_results": {"notes": ["In 10²¹ V/m², Vzz comes out as −3.39 (asymmetry 0.00) at Pd1 and −0.97 (asymmetry 0.75) at Pd2. That isn't given as a value, since it's what is left of large parts that cancel, on which our codes have disagreed.", "By Löwdin's projections, Co's d orbitals hold 7.44 electrons, and dxy + dx²−y² − (dxz + dyz)/2 − dz² is −0.08, with z along the axis of Vzz. These counts move charge from anions to cations, so they compare only between sites with like neighbours, and to about 0.03 electron. A positive imbalance makes Vzz more positive, but uneven p orbitals, which aren't counted, often outweigh it.", "At P, a coarser mesh of k-points may change the gradient by up to a quarter, or by 0.04 × 10²¹ V/m² where it is small.", "The remaining notes are on the crystal's structure and ground state.", "The magnetic order is undecided, since the lowest states are too close to rank with confidence."]}, "run_times": {"this_property": ["r²SCAN single point with electric field gradients, 2 runs (7 atoms, spin-polarised): 28 s (1,792 k-points) and 57 s (3,872 k-points) on 16 vCPUs (AMD EPYC).", "r²SCAN single point (7 atoms, 1,024 k-points, spin-polarised): 74 s on 4 vCPUs (AMD EPYC).", "Together these used 28 vCPU-minutes."]}}